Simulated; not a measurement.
{"material": "amorphous Hf₂Si₂O₅N₂", "defect": "Se in place of Si", "method": "These results are calculated by density functional theory, in the hybrid HSE06 unless a key names another functional. The film is modelled by 6 periodic cells, with no surface, which were chosen from 12 for a low energy, a wide gap and few dangling bonds. First the learned potential PET-MAD-S 1.6 quenched them from the melt at about 70 K/ps, with springs to keep hot anions from pairing. r²SCAN then aged each by keeping whichever of over 100 local disturbances lowered it, and r²SCAN+rVV10 relaxed it to zero stress. Plain r²SCAN then relaxed its atoms once more. Each site is a random Si atom of a cell. The film only relaxes about the defect, and isn't melted or annealed with it, so an impurity that was there during growth may be bonded otherwise. Our plane-wave PAW DFT code relaxed each charge at fixed volume and spin, first in r²SCAN (500 eV) from distorted starts and from the neighbouring charges' structures, and then in HSE06 (450 eV) from the best of those, at Γ. Spin–orbit coupling and zero-point motion are left out. Charged cells have Kumagai and Oba's correction, and vertical levels that of Gake et al., both in our own code, with the film's dielectric constants from perturbation theory in r²SCAN, at Γ in one to three of its cells.", "known_error": "In our tests, mostly on vacancies, H and main-group guests in oxides and nitrides, a site's thermodynamic level in HSE06 moved by 0.05 eV in VASP at the same structures (root mean square), by 0.2 in a cell four times as large, and by 0.2 with 60% more starts, which moved a mean of six sites by 0.1. Most hardly moved, and a few by 1 eV or more. Those starts moved HSE06's vertical levels by 0.4 eV, and formation energies in both HSE06 and r²SCAN by 0.2, apart from two sites in Si₃N₄. Where we compared them, HSE06's gaps of such cells lay from about 1.5 eV under measured ones (SiO₂ and AlN) to about 1 over (Nb₂O₅), so whether a level near an edge is in a real film's gap isn't settled.", "check_against_measurements": "We found no measured level of an identified defect in an amorphous nitride. In HSE06, eleven vertical levels in amorphous oxides were 0.9 eV from measured absorption, photoemission and detrapping energies (root mean square), which misses our bar of 0.6, though an absorption also has the attraction that these leave out. The error in a change was 1.2 eV, against 2.1 for predicting none. HSE06's thermodynamic levels in two silicate glasses failed against redox potentials in melts: under 80% of pairs were in order, and changes were worse than predicting none. A melt compensates each charge and these cells don't, and the errors follow the defect's charge, by about 1 eV for each unit.", "definitions": "A level is the Fermi level at which two relaxed charges are equal in energy, whatever barrier lies between them. A vertical level keeps the atoms of its first charge, and has no attraction between electron and hole. Each method's edges are its own highest filled and lowest empty levels of the same cell with nothing added. They can be tail states, and they and the film's own traps can lie on the miscoordinated atoms that a fast quench leaves. U is the level at which a charge gains an electron less that at which it loses one. It is given only at sites where every carrier is on or beside the defect, and the spin on the Se changes in both steps with no bond between anions made or broken, so its mean needn't be the difference of the mean levels. A carrier counts as spread if under about half of it lies in a sphere of 15 atoms' volume. So small a cell can't hold a shallow, hydrogen-like state. A state with no unpaired electron is spin-restricted. Each method has its own state of each charge, which is the lowest that it found, except that one with a spread carrier has to be 0.7 eV lower to count, and one with a carrier trapped elsewhere 0.5 eV. Charges that weren't tried can be lower, as the film itself can trap further carriers. A bond is any contact within 0.45 Å of the covalent radii's sum that no third atom bridges at over 80°. Formation energies have the Fermi level at the method's own valence edge, and exchange atoms with trigonal Se and Si. They leave out what the glass itself gained, where undoing the defect shows a gain. If the Se held all the change, its formal valence would be the charge plus 4. An atom's spin or share is that in its Voronoi cell.", "charges_tried": ["+2", "+1", "0", "−1"], "site": "4 of 6", "place_angstrom": [7.03, 5.05, 3.13], "bonds_of_the_Si_that_was_there_in_r2scan": "O at 1.59, O at 1.60, O at 1.67, N at 1.73 Å", "the_host_cells_atoms_by_number_of_bonds_in_r2scan": {"Hf": {"5": 7, "6": 10, "7": 2, "9": 1}, "N": {"3": 12, "4": 8}, "O": {"2": 21, "3": 29}, "Si": {"4": 19, "5": 1}}, "structure_before_relaxing_made_from_the_r2scan_host": {"lattice_angstrom": [[10.876, -0.064, -0.208], [-0.064, 11.077, -0.252], [-0.207, -0.256, 11.695]], "positions_angstrom": {"Hf1": [4.78, 10.76, 4.33], "Hf2": [4.6, 4.97, 7.13], "Hf3": [8.33, 6.34, 6.22], "Hf4": [5.16, 3.08, 9.85], "Hf5": [0.09, 10.51, 6.63], "Hf6": [8.18, 7.62, 2.85], "Hf7": [7.34, 10.61, 2.22], "Hf8": [6.65, -0.38, 10.93], "Hf9": [1.3, 1.28, 0.93], "Hf10": [2.22, 3.99, 10.44], "Hf11": [4.92, 8.63, 1.07], "Hf12": [3.78, 6.69, 9.64], "Hf13": [10.32, 2.46, 8.62], "Hf14": [0.69, 7.73, 10.58], "Hf15": [10.52, 0.1, 3.29], "Hf16": [7.01, 2.77, 0.82], "Hf17": [1.5, 6.82, 6.31], "Hf18": [8.03, 11.08, 7.68], "Hf19": [4.77, 5.28, 1.6], "Hf20": [4.99, 7.99, 6.64], "N21": [1.23, 8.74, 6.93], "N22": [5.94, 4.15, 11.49], "N23": [5.22, 6.91, -0.14], "N24": [10.38, 5.94, 6.03], "N25": [1.42, 2.44, 9.31], "N26": [2.34, 0.2, 10.92], "N27": [2.92, 3.88, 3.04], "N28": [2.6, 6.42, 4.58], "N29": [2.5, 8.68, 9.62], "N30": [9.64, 3.83, 10.02], "N31": [3.97, 4.68, 9.17], "N32": [8.99, 10.16, 6.06], "N33": [3.35, 6.75, 7.4], "N34": [7.63, 6.15, 10.36], "N35": [4.21, 8.77, 4.86], "N36": [0.73, 7.76, 0.91], "N37": [2.93, 9.2, 0.6], "N38": [7.1, 5.98, 1.68], "N39": [9.95, 5.52, 0.33], "N40": [0.99, 3.45, 0.55], "O41": [4.41, 1.54, 3.95], "O42": [8.0, 5.79, 4.16], "O43": [3.06, 1.56, 1.74], "O44": [8.05, 7.36, 7.91], "O45": [10.43, 0.84, 11.08], "O46": [8.97, 2.98, 0.71], "O47": [1.92, 6.05, 10.22], "O48": [5.91, 6.26, 6.28], "O49": [10.16, 6.56, 9.58], "O50": [6.83, 10.48, 4.31], "O51": [2.95, 5.06, 0.72], "O52": [0.26, 1.72, 2.59], "O53": [1.83, -0.13, 8.32], "O54": [3.73, 4.13, 5.65], "O55": [3.91, 1.2, 8.81], "O56": [4.19, 7.27, 2.45], "O57": [6.6, 0.81, 1.16], "O58": [8.64, 1.17, 3.49], "O59": [5.48, 5.11, 3.51], "O60": [5.2, 10.19, 2.43], "O61": [0.64, 0.15, 5.17], "O62": [4.99, 0.52, 6.43], "O63": [2.11, 8.69, 3.16], "O64": [3.95, 9.69, 7.68], "O65": [9.67, 3.47, 4.57], "O66": [7.55, 3.47, 2.97], "O67": [4.72, 9.78, 11.01], "O68": [9.97, 7.06, 2.67], "O69": [0.77, 10.41, 1.72], "O70": [10.16, 0.51, 8.09], "O71": [6.14, -0.03, 8.81], "O72": [5.58, 7.3, 8.75], "O73": [7.81, 8.03, 4.84], "O74": [7.32, 2.53, 5.41], "O75": [7.0, 8.71, 1.55], "O76": [5.14, 3.16, 1.84], "O77": [10.6, 3.35, 6.96], "O78": [6.58, 9.43, 6.66], "O79": [10.43, 9.32, 10.37], "O80": [1.26, 4.31, 5.27], "O81": [3.6, 2.69, 10.92], "O82": [8.03, 4.54, 6.93], "O83": [9.02, 9.62, 2.91], "O84": [6.49, 1.7, 10.66], "O85": [7.12, 8.82, 10.09], "O86": [5.87, 3.34, 7.69], "O87": [8.47, -0.17, 9.84], "O88": [0.91, 5.44, 2.44], "O89": [8.6, 10.68, 0.28], "O90": [8.11, 2.01, 7.83], "Si91": [10.18, 3.81, 0.02], "Si92": [-0.07, 6.49, 1.67], "Si93": [9.51, 10.56, 10.77], "Si94": [2.67, 4.69, 4.55], "Si95": [1.86, 4.35, 1.74], "Si96": [8.36, 2.63, 4.15], "Si97": [4.78, 0.11, 7.95], "Si98": [7.62, 9.53, 5.4], "Si99": [3.04, 9.82, 10.88], "Si100": [2.33, 9.36, 8.07], "Si101": [9.25, 5.5, 10.38], "Si102": [1.62, 9.0, 1.64], "Si103": [3.32, 7.76, 3.81], "Si104": [7.16, 7.45, 9.27], "Si105": [10.62, 4.28, 5.64], "Si106": [7.31, 3.11, 6.94], "Si107": [6.72, 6.01, -0.08], "Si108": [2.34, 1.04, 9.47], "Si109": [3.94, 2.45, 2.72], "Se110": [7.03, 5.05, 3.13]}}, "gap_in_hse06_ev": 4.31, "gap_in_r2scan_ev": 3.32, "levels": [{"charges": "+2/+1", "above_valence_edge_in_hse06_ev": 0.38, "below_conduction_edge_in_hse06_ev": 3.93, "above_valence_edge_in_r2scan_ev": -0.25, "notes_on_hse06": ["Here a carrier lies mainly on the film's atoms beyond the defect's first neighbours at charge +2 and +1, in a trap that the film has anyway or that the defect made."]}, {"charges": "+1/0", "above_valence_edge_in_hse06_ev": 0.89, "below_conduction_edge_in_hse06_ev": 3.42, "above_valence_edge_in_r2scan_ev": 0.28, "notes_on_hse06": ["Here a carrier lies mainly on the film's atoms beyond the defect's first neighbours at charge +1, in a trap that the film has anyway or that the defect made."]}, {"charges": "0/−1", "above_valence_edge_in_hse06_ev": 2.61, "below_conduction_edge_in_hse06_ev": 1.7, "above_valence_edge_in_r2scan_ev": 1.8}], "vertical_levels": [{"from_charge": "0", "to_charge": "−1", "above_valence_edge_in_hse06_ev": 4.41, "below_conduction_edge_in_hse06_ev": -0.1, "notes_on_hse06": ["Here it lies within the conduction band."]}, {"from_charge": "−1", "to_charge": "0", "above_valence_edge_in_hse06_ev": 0.39, "below_conduction_edge_in_hse06_ev": 3.92}], "states_in_hse06": [{"charge": "+2", "unpaired_electrons": 2, "carriers": "some trapped elsewhere in the film", "lowest_of_the_charges_tried_at_fermi_levels": "below 0.38 eV", "formation_energy_in_r2scan_ev": 6.53, "correction_included_in_hse06_ev": 0.67, "bonds_of_the_added_Se": "O at 1.68, O at 1.69, N at 1.80, Hf at 3.07 Å", "atoms_with_most_spin": [{"atom": "N24", "spin": 0.89, "from_the_added_atom_angstrom": 4.4, "bonds": "Si at 1.78, Hf at 2.33, Hf at 2.34 Å"}, {"atom": "N26", "spin": 0.84, "from_the_added_atom_angstrom": 7.4, "bonds": "Si at 1.74, Si at 1.77, Hf at 2.49 Å"}], "other_minima": [{"uncorrected_energy_over_this_in_hse06_ev": 0.52, "unpaired_electrons": 0, "carriers": "on or beside the defect"}], "unpaired_electrons_tried_in_either_method": [0, 2], "starts": {"HSE06": 2, "r²SCAN": 14}, "largest_force_ev_per_angstrom": 0.047, "relaxed_positions_of_atoms_that_moved_over_0.15_angstrom": {"Hf3": [8.04, 6.36, 6.17], "Hf6": [8.25, 7.79, 2.77], "Hf7": [7.27, 10.75, 2.23], "Hf9": [1.16, 1.32, 1.12], "Hf13": [10.31, 2.58, 8.49], "Hf14": [0.59, 7.74, 10.45], "Hf15": [10.64, 0.0, 3.54], "Hf16": [7.01, 2.58, 0.9], "Hf17": [1.56, 6.88, 6.45], "N21": [1.24, 8.72, 7.18], "N22": [5.88, 4.09, 11.65], "N27": [3.02, 4.0, 3.01], "N32": [9.01, 9.94, 6.24], "N36": [0.81, 7.83, 0.76], "N37": [3.07, 9.3, 0.77], "N38": [7.11, 6.18, 1.63], "O41": [4.19, 1.45, 3.96], "O42": [8.15, 5.9, 3.96], "O43": [3.01, 1.72, 1.64], "O51": [3.04, 4.94, 0.63], "O52": [0.18, 1.68, 2.76], "O53": [1.86, -0.06, 8.52], "O54": [3.45, 4.16, 5.78], "O57": [6.41, 0.64, 1.0], "O58": [9.41, 1.03, 4.79], "O59": [5.76, 5.07, 3.52], "O61": [0.94, -0.26, 5.27], "O65": [9.34, 3.59, 4.41], "O66": [7.74, 1.78, 2.94], "O68": [10.04, 7.21, 2.54], "O76": [5.22, 3.09, 1.98], "O77": [10.58, 3.48, 6.8], "O80": [1.03, 4.18, 4.84], "O81": [3.45, 2.45, 10.7], "O83": [8.99, 9.78, 2.92], "O88": [1.04, 5.59, 2.32], "Si92": [0.0, 6.59, 1.56], "Si96": [8.44, 2.22, 4.37], "Si99": [3.14, 9.76, 10.99], "Si100": [2.35, 9.46, 8.23], "Si105": [10.49, 4.21, 5.38], "Si108": [2.5, 1.27, 9.57], "Se110": [7.32, 4.91, 2.89]}}, {"charge": "+1", "unpaired_electrons": 1, "carriers": "some trapped elsewhere in the film", "lowest_of_the_charges_tried_at_fermi_levels": "above 0.38 eV and below 0.89 eV", "formation_energy_in_r2scan_ev": 6.27, "correction_included_in_hse06_ev": 0.23, "bonds_of_the_added_Se": "O at 1.68, O at 1.69, N at 1.80, Hf at 3.08 Å", "atoms_with_most_spin": [{"atom": "N26", "spin": 0.83, "from_the_added_atom_angstrom": 7.4, "bonds": "Si at 1.74, Si at 1.77, Hf at 2.50 Å"}], "other_minima": [{"uncorrected_energy_over_this_in_hse06_ev": 0.13, "unpaired_electrons": 1}], "unpaired_electrons_tried_in_either_method": [1], "starts": {"HSE06": 3, "r²SCAN": 27}, "largest_force_ev_per_angstrom": 0.026, "relaxed_positions_of_atoms_that_moved_over_0.15_angstrom": {"Hf6": [8.25, 7.8, 2.79], "Hf7": [7.28, 10.77, 2.25], "Hf9": [1.17, 1.32, 1.13], "Hf13": [10.33, 2.6, 8.48], "Hf14": [0.59, 7.75, 10.45], "Hf15": [10.64, 0.02, 3.56], "Hf16": [7.02, 2.59, 0.91], "N21": [1.19, 8.74, 7.21], "N22": [5.89, 4.1, 11.65], "N32": [8.99, 9.98, 6.28], "N36": [0.81, 7.83, 0.76], "N37": [3.07, 9.31, 0.78], "N38": [7.11, 6.19, 1.63], "O41": [4.19, 1.44, 3.96], "O42": [8.11, 5.93, 3.98], "O43": [3.02, 1.71, 1.64], "O48": [5.76, 6.21, 6.25], "O51": [3.04, 4.94, 0.63], "O52": [0.2, 1.68, 2.77], "O53": [1.85, -0.06, 8.53], "O54": [3.48, 4.11, 5.74], "O57": [6.42, 0.65, 1.01], "O58": [9.42, 1.06, 4.79], "O59": [5.75, 5.07, 3.5], "O61": [0.93, -0.27, 5.29], "O63": [2.03, 8.56, 3.14], "O65": [9.36, 3.65, 4.43], "O66": [7.76, 1.8, 2.95], "O68": [10.03, 7.22, 2.52], "O76": [5.22, 3.08, 1.98], "O77": [10.59, 3.37, 6.75], "O78": [6.45, 9.33, 6.6], "O80": [1.05, 4.17, 4.86], "O81": [3.46, 2.44, 10.7], "O83": [9.01, 9.8, 2.92], "O88": [1.03, 5.59, 2.31], "Si92": [0.0, 6.59, 1.56], "Si96": [8.47, 2.27, 4.38], "Si99": [3.13, 9.76, 10.99], "Si100": [2.34, 9.46, 8.23], "Si105": [10.52, 4.29, 5.43], "Si108": [2.51, 1.27, 9.57], "Se110": [7.31, 4.93, 2.89]}}, {"charge": "0", "unpaired_electrons": 0, "carriers": "on or beside the defect", "lowest_of_the_charges_tried_at_fermi_levels": "above 0.89 eV and below 2.61 eV", "formation_energy_in_r2scan_ev": 6.56, "bonds_of_the_added_Se": "O at 1.68, O at 1.69, N at 1.79, Hf at 3.06 Å", "unpaired_electrons_tried_in_either_method": [0, 2], "starts": {"HSE06": 1, "r²SCAN": 21}, "largest_force_ev_per_angstrom": 0.018, "relaxed_positions_of_atoms_that_moved_over_0.15_angstrom": {"Hf6": [8.24, 7.83, 2.78], "Hf7": [7.26, 10.78, 2.24], "Hf15": [10.67, 0.04, 3.46], "Hf16": [7.05, 2.6, 0.93], "N21": [1.19, 8.69, 7.09], "N22": [5.97, 4.14, 11.7], "N32": [8.99, 9.96, 6.23], "N36": [0.83, 7.76, 0.79], "N37": [3.04, 9.27, 0.69], "N38": [7.19, 6.25, 1.62], "O42": [8.14, 5.93, 3.97], "O54": [3.57, 4.14, 5.72], "O57": [6.4, 0.67, 1.02], "O58": [9.48, 1.06, 4.76], "O59": [5.76, 5.12, 3.46], "O61": [0.95, -0.26, 5.2], "O65": [9.41, 3.64, 4.45], "O66": [7.78, 1.81, 2.96], "O68": [10.03, 7.24, 2.53], "O75": [7.03, 8.86, 1.5], "O76": [5.23, 3.11, 1.97], "O80": [1.12, 4.22, 5.01], "O83": [9.0, 9.82, 2.9], "Si96": [8.51, 2.27, 4.38], "Si105": [10.53, 4.3, 5.49], "Se110": [7.33, 4.96, 2.86]}}, {"charge": "−1", "unpaired_electrons": 1, "carriers": "on or beside the defect", "lowest_of_the_charges_tried_at_fermi_levels": "above 2.61 eV", "formation_energy_in_r2scan_ev": 8.36, "correction_included_in_hse06_ev": -0.01, "bonds_of_the_added_Se": "O at 1.69, O at 1.73 Å", "atoms_with_most_spin": [{"atom": "Se110", "spin": 0.57}, {"atom": "O66", "spin": 0.12, "from_the_added_atom_angstrom": 2.5, "bonds": "Si at 1.59, Hf at 2.09 Å"}], "unpaired_electrons_tried_in_either_method": [1], "starts": {"HSE06": 1, "r²SCAN": 18}, "largest_force_ev_per_angstrom": 0.033, "relaxed_positions_of_atoms_that_moved_over_0.15_angstrom": {"Hf3": [8.32, 6.37, 6.37], "Hf6": [7.76, 7.06, 2.87], "Hf7": [7.87, 10.52, 2.2], "Hf15": [10.87, 0.21, 3.37], "Hf16": [7.04, 2.82, 0.99], "N36": [0.57, 7.87, 0.99], "N37": [2.87, 9.03, 0.47], "N38": [6.9, 5.94, 1.49], "O42": [7.69, 5.46, 4.42], "O43": [3.13, 1.74, 1.63], "O48": [5.95, 6.28, 6.42], "O50": [6.91, 10.34, 4.16], "O52": [0.42, 1.83, 2.55], "O57": [6.81, 0.75, 1.31], "O58": [8.98, 1.07, 3.71], "O59": [5.28, 5.67, 3.68], "O60": [4.8, 10.13, 2.39], "O61": [0.85, 0.24, 5.34], "O66": [7.64, 3.11, 2.97], "O68": [9.64, 6.91, 2.64], "O69": [1.01, 10.56, 1.66], "O74": [7.57, 2.51, 5.52], "O75": [7.0, 8.72, 1.86], "O76": [5.16, 3.34, 2.08], "O79": [10.54, 9.37, 10.27], "O80": [1.33, 4.47, 5.51], "O82": [8.05, 4.56, 7.11], "O83": [9.54, 9.78, 2.79], "O85": [7.09, 8.79, 10.25], "O89": [8.74, 10.63, 0.23], "Si92": [-0.21, 6.55, 1.68], "Si96": [8.55, 2.57, 4.16], "Si107": [6.64, 5.95, -0.22], "Se110": [6.24, 4.51, 4.43]}}]}